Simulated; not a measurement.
{"formula": "C2H12Cl4N4O2OsS2", "space_group": "P-4", "property": "Mössbauer parameters", "of": {"nucleus": "189Os"}, "method": {"name": "r²SCAN+rVV10", "program": "dft", "known_error": "These runs use the DFT code's usual PAW data, as the ground state did."}, "notes": ["The parameters are for atoms at rest. Velocities are for the γ ray of 36.2 keV. The coupling is eQVzz, for the ground level's tabulated quadrupole moment Q of +860 mb (Stone, IAEA, INDC(NDS)-0833, 2021).", "The hyperfine field rests on the calculated magnetic order, leaves out its orbital and dipolar parts, which can be as large, and isn't given as a value. It has hardly been tested at this nucleus, and may be several times off.", "The isomer shift is against a source of ¹⁸⁹Ir, from the density at the nucleus by a straight line that is fitted to the measured shifts of 5 sites. So few sites, none of them in an alloy, make the known error itself unsure, and three of them are complex ions, which we calculated in salts of our own choice. We haven't compared this nucleus's calculated couplings with measured ones.", "Spin–orbit coupling is left out, which can move the gradients at and beside Os. In our tests it moved some heavy elements' by next to nothing, and Bi's in Bi₂Se₃ by over half.", "The gradients are those of the magnetic state, whose order, uneven filling of the orbitals or slight distortion can give a site a gradient or an asymmetry that the structure's symmetry forbids.", "The gradient at Os depends on how its open d shell is filled, which spin–orbit coupling, left out here, can change. In our tests on four salts of Fe with nearly degenerate d orbitals, the splittings were mostly 1.6 to 3 times too large.", "The remaining notes are on the crystal's structure and ground state.", "Without a U, the gap in r²SCAN+rVV10 of a compound with moments on an open d shell can be several times too narrow.", "The magnetic orders were compared without spin–orbit coupling, which is strong on Os, and can change which is lowest.", "r²SCAN+rVV10 can choose the wrong magnetic order, or give one to a crystal that really has none."], "values": {"sites": {"Os": {"isomer_shift_mm_per_s": 0.68, "quadrupole_coupling_mm_per_s": 22.58, "Vzz_1e21_V_per_m2": 31.7, "asymmetry": 0.53, "Vzz_axis": "at right angles to c", "contact_hyperfine_field_T": null}}}, "structure": {"cell": {"a": 8.356, "c": 9.19}, "sites": [["Os", "2g", 0, 0.5, 0.173], ["C", "4h", 0.0431, 0.3167, 0.8478], ["O", "4h", 0.2856, 0.4425, 0.5434], ["N", "4h", 0.0288, 0.7553, 0.7377], ["N", "4h", 0.178, 0.3945, 0.83], ["H", "4h", 0.0248, 0.2362, 0.6393], ["H", "4h", 0.1377, 0.8065, 0.7502], ["H", "4h", 0.1984, 0.4235, 0.4758], ["H", "4h", 0.2286, 0.4074, 0.7283], ["H", "4h", 0.2383, 0.4334, 0.9188], ["H", "4h", 0.3709, 0.6272, 0.4882], ["S", "4h", 0.0474, 0.7065, 0.0186], ["Cl", "4h", 0.0333, 0.698, 0.367], ["Cl", "4h", 0.2759, 0.4439, 0.1822]], "relaxed_in": "r²SCAN+rVV10", "starting_structure": "a calculated one from the Materials Cloud three-dimensional crystals database, as copied in the data set Massive Atomic Diversity"}, "ground_state": {"method": "r²SCAN+rVV10", "program": "dft", "energy_above_hull_meV_per_atom": 126, "magnetic_order": "antiferromagnetic"}, "notes_on_the_results": {"notes": ["At Os the calculation gives a contact hyperfine field of size 47.4 T.", "By Löwdin's projections in the DFT code, Os's d orbitals hold 6.52 electrons, and dxy + dx²−y² − (dxz + dyz)/2 − dz² is +0.52, with z along the axis of Vzz. These counts move charge from anions to cations, so they compare only between sites with like neighbours, and to about 0.03 electron. A positive imbalance makes Vzz more positive, but uneven p orbitals, which aren't counted, often outweigh it."]}, "run_times": {"this_property": ["r²SCAN+rVV10 single point with electric field gradients (54 atoms, 64 k-points, spin-polarised): 8.3 min on 4 vCPUs (Intel Xeon).", "r²SCAN+rVV10 single point (54 atoms, 64 k-points, spin-polarised): 4.1 min on 16 vCPUs (Intel Xeon).", "Together these used 1.7 vCPU-hours."]}}